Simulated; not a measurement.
{"formula": "C14H18Ag2I4N2", "space_group": "P-1", "property": "electric field gradients and quadrupole couplings", "method": {"name": "r²SCAN+rVV10", "program": "dft", "known_error": "In our tests on 74 crystals, 83 quadrupole couplings of various elements lay typically 10% from the measured ones, and within 25% four times in five, though small ones can be far off."}, "notes": ["The gradients are for atoms at rest. Vzz is the tensor's principal value of largest size. A coupling is the size of eQVzz/h, for the isotope's tabulated quadrupole moment Q (Stone, IAEA, INDC(NDS)-0833, 2021). A site's number counts its element's sites in the structure's order.", "Spin–orbit coupling is left out, which can move the gradients at and beside I. In our tests it moved some heavy elements' by next to nothing, and Bi's in Bi₂Se₃ by over half.", "Our tests had no ²H, and no ¹⁴N in a molecule. Where water or a CH₃, NH₃ or NH₄ group turns, a measured coupling is an average, and can be far smaller.", "The remaining notes are on the crystal's structure and ground state.", "r²SCAN+rVV10 puts Cu's and Ag's filled d levels too high, so such a compound's gap is typically 0.6 to 1.1 eV too narrow, and can close.", "With spin–orbit coupling a gap in r²SCAN+rVV10 is usually too narrow, so it needn't be nearer the real one than the gap without."], "caution": "Some of these results are doubtful; see the notes after them.", "values": {"sites": {"Ag": {"Vzz_1e21_V_per_m2": -1.42, "asymmetry": 0.82}, "C1": {"Vzz_1e21_V_per_m2": 4.58, "asymmetry": 0.14}, "C2": {"Vzz_1e21_V_per_m2": 3.1, "asymmetry": 0.18}, "C3": {"Vzz_1e21_V_per_m2": 3.57, "asymmetry": 0.25}, "C4": {"Vzz_1e21_V_per_m2": -3.25, "asymmetry": 0.52}, "C5": {"Vzz_1e21_V_per_m2": -3.59, "asymmetry": 0.61}, "C6": {"Vzz_1e21_V_per_m2": -0.98, "asymmetry": 0.88}, "C7": {"Vzz_1e21_V_per_m2": 4.19, "asymmetry": 0.21}, "N": {"Vzz_1e21_V_per_m2": -1.8, "asymmetry": 0.18, "isotope": "14N", "quadrupole_coupling_size_MHz": 0.889, "highest_NQR_line_MHz": 0.708}, "H1": {"Vzz_1e21_V_per_m2": 2.77, "asymmetry": 0.04, "isotope": "2H", "quadrupole_coupling_size_MHz": 0.191, "highest_NQR_line_MHz": 0.146}, "H2": {"Vzz_1e21_V_per_m2": 2.81, "asymmetry": 0.05, "isotope": "2H", "quadrupole_coupling_size_MHz": 0.194, "highest_NQR_line_MHz": 0.148}, "H3": {"Vzz_1e21_V_per_m2": 2.77, "asymmetry": 0.04, "isotope": "2H", "quadrupole_coupling_size_MHz": 0.191, "highest_NQR_line_MHz": 0.145}, "H4": {"Vzz_1e21_V_per_m2": 2.67, "asymmetry": 0.08, "isotope": "2H", "quadrupole_coupling_size_MHz": 0.184, "highest_NQR_line_MHz": 0.142}, "H5": {"Vzz_1e21_V_per_m2": 2.7, "asymmetry": 0.05, "isotope": "2H", "quadrupole_coupling_size_MHz": 0.187, "highest_NQR_line_MHz": 0.142}, "H6": {"Vzz_1e21_V_per_m2": 2.63, "asymmetry": 0.05, "isotope": "2H", "quadrupole_coupling_size_MHz": 0.182, "highest_NQR_line_MHz": 0.139}, "H7": {"Vzz_1e21_V_per_m2": 2.56, "asymmetry": 0.09, "isotope": "2H", "quadrupole_coupling_size_MHz": 0.177, "highest_NQR_line_MHz": 0.136}, "H8": {"Vzz_1e21_V_per_m2": 2.71, "asymmetry": 0.09, "isotope": "2H", "quadrupole_coupling_size_MHz": 0.187, "highest_NQR_line_MHz": 0.145}, "H9": {"Vzz_1e21_V_per_m2": 2.64, "asymmetry": 0.1, "isotope": "2H", "quadrupole_coupling_size_MHz": 0.182, "highest_NQR_line_MHz": 0.141}, "I1": {"Vzz_1e21_V_per_m2": -21.1, "asymmetry": 0.63, "Vzz_axis": "at 89° to its shortest bond (to Ag)", "isotope": "127I", "quadrupole_coupling_size_MHz": 351, "highest_NQR_line_MHz": 98.7}, "I2": {"Vzz_1e21_V_per_m2": -20.6, "asymmetry": 0.29, "Vzz_axis": "at 89° to its shortest bond (to Ag)", "isotope": "127I", "quadrupole_coupling_size_MHz": 342, "highest_NQR_line_MHz": 101}}}, "structure": {"cell": {"a": 7.229, "b": 8.255, "c": 9.219, "alpha": 90.7, "beta": 92.15, "gamma": 107.62}, "sites": [["Ag", "2i", 0.2429, 0.0056, 0.0051], ["C", "2i", 0.1106, 0.3398, 0.2548], ["C", "2i", 0.1227, 0.3616, 0.4051], ["C", "2i", 0.2257, 0.4662, 0.1705], ["C", "2i", 0.2517, 0.5061, 0.4677], ["C", "2i", 0.3534, 0.6083, 0.2378], ["C", "2i", 0.4219, 0.9231, 0.4672], ["C", "2i", 0.4933, 0.2225, 0.5478], ["N", "2i", 0.3664, 0.6248, 0.3838], ["H", "2i", 0.0136, 0.2248, 0.2041], ["H", "2i", 0.0369, 0.2661, 0.4755], ["H", "2i", 0.2198, 0.4548, 0.0532], ["H", "2i", 0.2703, 0.5313, 0.5841], ["H", "2i", 0.2991, 0.8869, 0.5387], ["H", "2i", 0.3693, 0.9531, 0.3612], ["H", "2i", 0.3667, 0.1879, 0.6151], ["H", "2i", 0.4497, 0.7101, 0.1786], ["H", "2i", 0.451, 0.2578, 0.4408], ["I", "2i", 0.0525, 0.1764, 0.8066], ["I", "2i", 0.4096, 0.7737, 0.8593]], "relaxed_in": "r²SCAN+rVV10", "starting_structure": "a measured one from the Crystallography Open Database"}, "ground_state": {"method": "r²SCAN+rVV10", "program": "dft", "energy_above_hull_meV_per_atom": 146, "magnetic_order": "none"}, "notes_on_the_results": {"notes": ["By Löwdin's projections, I1's p orbital along the axis of Vzz holds 1.95 electrons, and the two across it 1.83 each on average; I2's p orbital along the axis of Vzz holds 1.94 electrons, and the two across it 1.83 each on average. These counts move charge from anions to cations, so they compare only between sites with like neighbours, and to about 0.03 electron. In our tests an imbalance of under 0.2 electron followed the gradient poorly.", "Where the asymmetry is near 1, Vzz's sign and axis say little."]}, "run_times": {"this_property": ["r²SCAN+rVV10 single point with electric field gradients (40 atoms, 72 k-points): 30 s on 16 vCPUs (AMD EPYC).", "r²SCAN+rVV10 single point (40 atoms, 72 k-points): 32 s on 16 vCPUs (AMD EPYC).", "Together these used 17 vCPU-minutes."]}}